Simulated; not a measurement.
{"property": "core-level binding energies and their shifts (XPS)", "surface": "bare NiSi(010), in the setting Pnma, whose b is the shortest axis", "species": "SiMe3(NHSiMe3) (hexamethyldisilazane), adsorbed whole. Its N is bonded to 1 Si of the surface.", "structure_from": "r²SCAN+rVV10 in our DFT code relaxed it, after a search with a learned potential. It's the lowest structure found in which the adsorbate stays whole, but the search also met a lower product of a reaction. In that functional it lies at -0.94 eV from the clean slab and the free adsorbate.", "series": ["Core levels after adsorption of trimethylsilyl compounds, Me3SiX, on bare NiSi(010), in the setting Pnma, whose b is the shortest axis, changing the group X", "Core levels after adsorption of SiMe3(NHSiMe3) on bare silicides and aluminides, changing the compound"], "slab": "The slab was cut from the bulk crystal, with 5 atomic layers. The lowest 2 are held at the bulk's places. Its pattern was then repeated in a wider cell. Here its cell has 80 Ni, 82 Si, 6 C, 19 H and N in all, on 2.26 nm², which makes 0.44 of the added species per nm². This five-layer slab takes a (1×2) distortion of up to 0.5 Å, which is calculated and not a measured one, and an adsorbate can change it. The clean face is metastable, as a rearranged form of a slab of 80 atoms lies about 0.1 eV lower in r²SCAN+rVV10.", "definition": "A binding energy is the energy that takes one electron out of that atom's core shell, with the other electrons relaxed and the nuclei held, as in the main line of an X-ray photoelectron spectrum (XPS). It counts from the Fermi level. For a shift from a gas, the clean face's work function is added. A shift is this line less the other, so that a positive one is a higher binding energy. Its initial-state part is the change in the depth of the shell's Kohn–Sham level without a hole, and its final-state part is the rest, which is negative where the hole is better screened. Satellites, multiplets and vibrations are left out.", "method": "Plane-wave PAW DFT in VASP 6.6.1, in r²SCAN, RPBE and PBEsol, all on that one structure, with a cutoff of 450 eV, real-space projectors, Gaussian smearing of 0.15 eV, a shifted 2×2 mesh, and the Coulomb kernel cut off across the vacuum. The PAW files are Ni, Si_GW, C, H and N_GW. Each energy is the difference of two self-consistent total energies, with and without the hole (ΔSCF). The hole is spherical and has no spin, and the rest of the core is frozen. The runs have no spin. The electron goes to the Fermi level. Our own classical correction, for a charge and its mirror image with the calculated dipole, takes out the repulsion of the hole's periodic images. Charges are Bader's, from critic2, and count the hole's own. They're only a rough guide to a shift, since a hole makes its atom's basin swell, and the border between two atoms of one element moves easily. So a species' gain of Bader electrons overstates what the hole draws from the slab, most of all where its atom is bonded to the surface. A bond here is a distance within about 0.4 Å of the sum of two covalent radii.", "scale": "The calculation gives only differences, so each functional is made to match one measured line of each element, which no shift depends on: Si 2p3/2 at 107.1 eV in SiH4 gas (our estimate from the 107.3 eV that Ozaki et al., 2016 give for Si 2p, which we take for the doublet's centre); N 1s at 405.52 eV in NH3 gas (as given by Jana and Herbert, 2023); C 1s at 290.84 eV in CH4 gas (as given by Wang and Chong, 2025); Ni 2p3/2 at 852.8 eV from the Fermi level in NiAl (as given by Hsu et al., 1988).", "known_errors": "Our lab check was on faces of metals, clean and with atoms or small molecules. r²SCAN missed 19 measured shifts of the substrate's own top atoms by 0.07 eV on average, or 20% of their mean size (RPBE by 0.06 eV and PBEsol by 0.06 eV), and by 0.1 at most, and had the right sign in 15 of the 15 of 0.2 eV or more. It missed 34 binding energies by 0.20 eV on average, or 0.05% (RPBE by 0.26 eV and PBEsol by 0.27 eV), and by 0.7 at most. In a change of those from one species or surface to another it missed by 0.29 eV, or 23% of the changes' mean size. That met our own marks. It had no case like this one, with such a species on this sort of substrate, so these values' errors may be larger. The scale of Ni is set in a metallic crystal, and carries over to other materials less well. On such scales r²SCAN's binding energies of gases were off from measurements by -0.1 to +0.1 eV for Sn, -1.2 to -0.3 eV for Ti, -1.1 to -0.3 eV for Cr, +0.3 to +0.4 eV for Fe and +0.2 to +0.9 eV for Co (at most 0.3%), and no other element was tested. A distance between such a line and another element's has that error too, and shifts between like compounds should be surer. On the molecules by which we chose the PAW files, r²SCAN's shifts differed on average from those of all-electron PySCF, whose whole core relaxes, by 0.18 eV for Si (7%; 6 molecules; 0.11 eV in the final-state part alone), 0.04 eV for N (1%; 8 molecules; 0.02 eV in the final-state part alone), 0.05 eV for C (1%; 10 molecules; 0.03 eV in the final-state part alone) and 0.08 eV for Ni (8%; 3 molecules; 0.23 eV in the final-state part alone). In tests on Al, Cu or Ru, a line moved by 0.02 eV on average and 0.07 at most with the holes twice as far apart, at the same coverage (6 holes, in PBEsol); by 0.01 eV on average and 0.02 at most with a finer k-mesh (6 holes, in PBEsol); by 0.04 eV on average and 0.14 at most with a cutoff of 600 eV and exact projectors (6 holes, in r²SCAN). At the top of a tall species the holes' distance moved one by 0.11 eV. No thicker slab of a metal was tested. No shift of a surface species from a free molecule was checked against measurements, and such a one also has the error of the face's vacuum level. The lines are for this coverage, and include the field of the species in the other cells. In three PBEsol tests outside metals, a quarter of the coverage moved a line by 0.14 to 0.37 eV, or 14 to 27% of the species' change to the vacuum level. A line also depends on its structure: bonds 0.02 Å shorter moved one molecule's Hf 4f by 0.22 eV.", "substrate": {"about": "Its own lines are of a hole in a supercell of 96 atoms of the bulk crystal, at the slab's calculated lattice. The scales' crystals have lattices of their own, so even a pure metal's line can differ a little from the one that sets its scale.", "binding_energy_eV": {"Ni 2p3/2": {"r²SCAN": 853.74, "RPBE": 853.68, "PBEsol": 853.66}, "Si 2p3/2": {"r²SCAN": 99.57, "RPBE": 99.68, "PBEsol": 99.77}}, "clean_face's_work_function_eV": {"r²SCAN": 4.72, "RPBE": 4.54, "PBEsol": 4.73}, "work_function_with_the_species_in_r²SCAN_eV": 3.76}, "lines": [{"line": "Si 2p3/2", "atom": "Si1", "which_is": "Si in SiMe3(NHSiMe3), bonded to 3 C and N", "atoms_like_it_with_itself": 2, "bond_lengths_ang": {"C": [1.85, 1.86, 1.86], "N": [1.86]}, "height_over_the_clean_face's_outermost_heavy_atom_ang": 3.2, "binding_energy_eV": {"r²SCAN": 101.66, "RPBE": 101.62, "PBEsol": 101.56}, "shifts": [{"from": "the substrate's own line", "eV": {"r²SCAN": 2.09, "RPBE": 1.94, "PBEsol": 1.79}, "initial-state_part_in_r²SCAN_eV": 0.36, "final-state_part_in_r²SCAN_eV": 1.73}, {"from": "free SiMe3(NHSiMe3)'s Si bonded to N and 3 C", "eV": {"r²SCAN": 0.48, "RPBE": 0.35, "PBEsol": 0.4}, "initial-state_part_in_r²SCAN_eV": 2.18, "final-state_part_in_r²SCAN_eV": -1.7}], "in_r²SCAN": {"bader_charge_without_and_with_the_hole_e": [2.81, 2.0], "species'_gain_of_bader_electrons_with_the_hole": 0.32, "range_of_the_like_atoms'_initial-state_shifts_from_this_one_eV": [0.0, 0.07], "correction_for_the_hole's_images_already_included_eV": -0.05}}, {"line": "N 1s", "atom": "N2", "which_is": "N in SiMe3(NHSiMe3), bonded to H and 2 Si, and to Si of the surface", "atoms_like_it_with_itself": 1, "bond_lengths_ang": {"H": [1.03], "Si": [1.86, 1.87], "surface Si": [2.03]}, "height_over_the_clean_face's_outermost_heavy_atom_ang": 2.1, "binding_energy_eV": {"r²SCAN": 399.51, "RPBE": 399.45, "PBEsol": 399.49}, "shifts": [{"from": "free SiMe3(NHSiMe3)'s N bonded to H and 2 Si", "eV": {"r²SCAN": 1.12, "RPBE": 0.96, "PBEsol": 1.02}, "initial-state_part_in_r²SCAN_eV": 3.57, "final-state_part_in_r²SCAN_eV": -2.45}], "in_r²SCAN": {"bader_charge_without_and_with_the_hole_e": [-1.97, -1.65], "species'_gain_of_bader_electrons_with_the_hole": 0.37, "correction_for_the_hole's_images_already_included_eV": -0.02}}, {"line": "C 1s", "atom": "C3", "which_is": "C in SiMe3(NHSiMe3), bonded to 3 H and Si", "atoms_like_it_with_itself": 6, "bond_lengths_ang": {"H": [1.09, 1.1, 1.11], "Si": [1.85]}, "height_over_the_clean_face's_outermost_heavy_atom_ang": 2.3, "binding_energy_eV": {"r²SCAN": 284.09, "RPBE": 284.11, "PBEsol": 284.09}, "shifts": [{"from": "free SiMe3(NHSiMe3)'s C bonded to 3 H and Si", "eV": {"r²SCAN": -0.78, "RPBE": -0.91, "PBEsol": -0.82}, "initial-state_part_in_r²SCAN_eV": 1.6, "final-state_part_in_r²SCAN_eV": -2.38}], "in_r²SCAN": {"bader_charge_without_and_with_the_hole_e": [-0.78, -1.46], "species'_gain_of_bader_electrons_with_the_hole": 0.32, "range_of_the_like_atoms'_initial-state_shifts_from_this_one_eV": [-0.05, 0.11], "correction_for_the_hole's_images_already_included_eV": -0.02}}, {"line": "Si 2p3/2", "atom": "Si4", "which_is": "surface Si bonded to 4 Ni and Si, and to N of the species", "atoms_like_it_with_itself": 1, "bond_lengths_ang": {"Ni": [2.27, 2.37, 2.42, 2.43], "Si": [2.51], "species N": [2.03]}, "height_over_the_clean_face's_outermost_heavy_atom_ang": 0.2, "binding_energy_eV": {"r²SCAN": 99.98, "RPBE": 100.03, "PBEsol": 100.15}, "shifts": [{"from": "the substrate's own line", "eV": {"r²SCAN": 0.42, "RPBE": 0.35, "PBEsol": 0.38}, "initial-state_part_in_r²SCAN_eV": 0.41, "final-state_part_in_r²SCAN_eV": 0.01}], "in_r²SCAN": {"bader_charge_without_and_with_the_hole_e": [0.67, -0.04], "correction_for_the_hole's_images_already_included_eV": 0.0}}], "agreement_of_the_functionals": {"shifts_whose_sign_they_agree_on": 5, "shifts_whose_sign_they_disagree_on": 0, "their_mean_span": "0.15 eV, or 16% of the shifts' mean size"}, "clean_face's_top_atoms'_binding_energies_in_r²SCAN_eV": ["Si bonded to 4 Ni and Si, 0.0 Å deep: 98.99", "Si bonded to 5 Ni, 0.0 Å deep: 99.49", "Si bonded to 6 Ni and Si, 1.7 Å deep: 99.35"], "structure": {"about": "In Å, with z along the outward normal. The atoms with lines are numbered, and the rest of the species and the slab's nearest atoms follow.", "cell_ang": [[15.057, 0.0, 0.0], [-1.294, 15.001, 0.0], [0.0, 0.0, 23.0]], "atoms": ["Si1 0.00 0.00 0.00", "N2 -1.31 -0.73 -1.11", "C3 1.38 0.86 -0.88", "Si4 -0.65 -1.01 -3.00", "C 0.86 -1.38 0.91", "H 1.44 -1.96 0.19", "H 1.58 -0.91 1.59", "H 0.26 -2.07 1.49", "H 2.05 0.20 -1.45", "H 2.02 1.29 -0.09", "H 1.06 1.68 -1.52", "C -0.85 1.33 0.99", "H -1.72 1.02 1.58", "H -1.16 2.12 0.31", "H -0.12 1.77 1.68", "C -4.01 -2.19 -0.64", "Si -2.24 -2.02 -0.12", "C -1.32 -3.63 -0.23", "C -2.44 -1.47 1.66", "H -4.57 -1.25 -0.55", "H -4.46 -2.89 0.08", "H -4.17 -2.62 -1.63", "H -1.81 -4.32 -0.93", "H -0.28 -3.52 -0.56", "H -1.32 -4.12 0.75", "H -2.91 -2.33 2.15", "H -3.16 -0.65 1.74", "H -1.56 -1.21 2.23", "H -1.98 0.03 -1.28", "Ni 1.59 -0.73 -3.18", "Ni -1.83 -4.47 -3.24", "Ni 0.41 -3.10 -3.33", "Ni -2.46 -0.57 -4.55", "Ni -0.37 0.90 -4.49", "Si -4.41 -0.91 -3.43", "Si -1.49 -2.74 -4.62", "Ni 3.85 0.62 -3.39", "Si -4.03 -4.78 -3.29", "Si -0.93 2.75 -3.14", "Si 2.87 2.77 -3.33", "Ni -3.78 -2.84 -4.64", "Si 3.74 -1.70 -3.28", "Si 1.64 -2.08 -4.92", "Ni -4.27 1.27 -3.25", "Si 1.92 0.95 -4.67", "Si 0.30 -5.43 -3.30", "Ni 0.94 3.17 -4.59", "Si -1.06 -0.62 -6.41"]}, "run_times": ["the ground state of a slab in VASP, in PBEsol and then RPBE and then r²SCAN (188 atoms): 1,561 s on 32 vCPUs (AMD EPYC).", "a core hole of a slab in VASP, in PBEsol and then RPBE and then r²SCAN, 4 runs (188 atoms): 1,690 to 1,961 s each on 32 vCPUs (AMD EPYC, Intel Xeon)."]}